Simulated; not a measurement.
{"series": "adsorption of a growth species, as the reaction changes (crystal: InAs; face: (111)B-2×2; cover: none)", "what_changes": "the reaction", "about": "These values are gathered from the members' own records, and the series may have further members that aren't given here. A pair of members is compared in the methods that have both. The methods disagree on it if two put it in opposite orders, each by more than any stated margin, and it's otherwise too close to tell if one is within that margin. Signs are counted likewise. A percentage is null where the mean size is within the margin. Agreement between methods doesn't show that they're right.", "quantities": [{"quantity": "the adsorption energy, in eV", "methods_and_checks": ["Plane-wave PAW DFT on slabs in the DFT code, with no zero-point terms. A learned potential proposed the structures, r²SCAN+rVV10 converged them, and any other method is a single point on those. This sort of step hasn't been checked against measurements. Where 17 of our saddles' energies from the gas were set against experiments, mostly for small molecules on silicon and metals, r²SCAN+rVV10 was off by 0.38 eV on average (70% of their mean size), and too low in 16. On the same structures the error was 0.30 eV (55%) in rev-vdW-DF2, 0.28 eV (51%) in RPBE. RPBE has no dispersion term, so can put a state that dispersion binds, as it does a large adsorbed molecule, far too high. The methods' agreement is therefore also counted without it."], "members": [{"member": "As₂(g) → As₂*", "note": "Its own record lists a doubt. It opens a bond of the surface's as it binds.", "r²SCAN+rVV10": -1.61, "HSE06-D3(BJ)": -1.95, "rev-vdW-DF2": -1.39, "RPBE": -0.84, "ωB97M-V": -1.45}, {"member": "As₄(g) → As₄*", "r²SCAN+rVV10": -0.55, "HSE06-D3(BJ)": -0.95, "rev-vdW-DF2": -0.53, "RPBE": 0.22, "ωB97M-V": -0.63}, {"member": "GaCH₃(g) → GaCH₃*", "note": "Its own record lists a doubt.", "r²SCAN+rVV10": -1.98, "HSE06-D3(BJ)": -2.0, "rev-vdW-DF2": -1.53, "RPBE": -1.08, "ωB97M-V": -1.76}, {"member": "GaCl(g) → GaCl*", "note": "Its own record lists a doubt. It opens a bond of the surface's as it binds.", "r²SCAN+rVV10": -0.98, "HSE06-D3(BJ)": -1.07, "rev-vdW-DF2": -0.61, "RPBE": -0.18}, {"member": "InCH₃(g) → InCH₃*", "note": "Its own record lists a doubt.", "r²SCAN+rVV10": -1.7, "HSE06-D3(BJ)": -1.81, "rev-vdW-DF2": -1.34, "RPBE": -0.8}, {"member": "InCl(g) → InCl*", "r²SCAN+rVV10": -0.84, "HSE06-D3(BJ)": -1.07, "rev-vdW-DF2": -0.69, "RPBE": 0.07, "ωB97M-V": -0.8}, {"member": "P₂(g) → P₂*", "note": "Its own record lists a doubt. It opens a bond of the surface's as it binds.", "r²SCAN+rVV10": -1.43, "HSE06-D3(BJ)": -1.74, "rev-vdW-DF2": -1.24, "RPBE": -0.74, "ωB97M-V": -1.15}, {"member": "Sb₂(g) → Sb₂*", "note": "Its own record lists a doubt. It opens a bond of the surface's as it binds.", "r²SCAN+rVV10": -2.0, "HSE06-D3(BJ)": -2.43, "rev-vdW-DF2": -1.74, "RPBE": -1.09, "ωB97M-V": -2.0}], "agreement": {"margin": 0.03, "all methods but RPBE": {"on_each_member's_sign": {"agree": 8, "disagree": 0}, "on_each_pair's_order": {"agree": 25, "disagree": 2, "too_close_to_tell": 1}}, "all methods": {"on_each_member's_sign": {"agree": 6, "disagree": 2}, "on_each_pair's_order": {"agree": 25, "disagree": 2, "too_close_to_tell": 1}}, "HSE06-D3(BJ) against r²SCAN+rVV10": {"on_each_member's_sign": {"agree": 8, "disagree": 0}, "on_each_pair's_order": {"agree": 25, "disagree": 1, "too_close_to_tell": 2}, "mean_difference": -0.241, "mean_absolute_difference_as_percent_of_the_mean_size": 17.4, "mean_absolute_difference_in_changes_between_members_as_percent_of_their_mean_size": 28.5}, "rev-vdW-DF2 against r²SCAN+rVV10": {"on_each_member's_sign": {"agree": 8, "disagree": 0}, "on_each_pair's_order": {"agree": 25, "disagree": 2, "too_close_to_tell": 1}, "mean_difference": 0.253, "mean_absolute_difference_as_percent_of_the_mean_size": 18.2, "mean_absolute_difference_in_changes_between_members_as_percent_of_their_mean_size": 25.6}, "ωB97M-V against r²SCAN+rVV10": {"on_each_member's_sign": {"agree": 6, "disagree": 0}, "on_each_pair's_order": {"agree": 14, "disagree": 0, "too_close_to_tell": 1}, "mean_difference": 0.103, "mean_absolute_difference_as_percent_of_the_mean_size": 9.3, "mean_absolute_difference_in_changes_between_members_as_percent_of_their_mean_size": 23.8}, "RPBE against r²SCAN+rVV10": {"on_each_member's_sign": {"agree": 6, "disagree": 2}, "on_each_pair's_order": {"agree": 26, "disagree": 1, "too_close_to_tell": 1}, "mean_difference": 0.831, "mean_absolute_difference_as_percent_of_the_mean_size": 60.0, "mean_absolute_difference_in_changes_between_members_as_percent_of_their_mean_size": 15.0}}}]}